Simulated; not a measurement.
{"formula": "K3Cu2O4", "space_group": "Cmcm", "property": "relaxed structure and formation energy", "method": {"name": "r²SCAN", "program": "dft", "known_error": "On oxides and halides in our tests, it missed measured formation enthalpies by 0.07 eV per atom and volumes by 1% on average. Its competing phases and elements may have used any of our builds. Put on one zero, their energies agreed within 0.13 meV per atom in nine of ten, but about one magnetic run in fifty ended in another state."}, "notes": ["A learned potential took the relaxation's first steps, and DFT finished it. No distortion of lower symmetry was looked for, except any that an order of spins or orbitals brings, so the crystal may be unstable against one.", "The hull is built from a list of measured and predicted phases of these elements, in the same method. Most of those were relaxed by a learned potential and then loosely by DFT, which in a few left the potential's cell as it was.", "In our tests the cohesive energies of 22 transition metals missed by 0.4 eV per atom on average, and a compound carries its elements' errors in proportion.", "A label such as K1 counts that element's sites, in the structure's order.", "The formation energy is relative to bcc K, fcc Cu and O₂ molecules.", "r²SCAN binds monovalent Cu in oxides too weakly against divalent Cu and the metal, by about 0.1 eV for each Cu atom in our test against measurement. So it makes Cu₂O unstable against CuO and Cu, though the real one is stable.", "Its gap is called direct or indirect in the zone of the magnetic cell, which is twice as large as the crystal's primitive cell and folds its bands.", "r²SCAN can choose the wrong magnetic order, or give one to a crystal that really has none."], "caution": "Some of these results are doubtful; see the notes after them.", "values": {"formation_energy_eV_per_atom": -1.218, "energy_above_hull_meV_per_atom": 0, "cohesive_energy_eV_per_atom": 3.63, "band_gap_eV": 0.53, "gap_is_direct": false, "least_direct_gap_eV": 0.58, "density_g_per_cm3": 3.46, "volume_Å3_per_atom": 16.43, "magnetic_order": "antiferromagnetic", "kind_of_order_is_decided_in_this_method": true, "net_moment_μB_per_formula_unit": 0.0, "dimensions_of_bonding": 3, "is_polar": false, "nearest_neighbours_Å": {"Cu–O": 1.84, "K–O": 2.61}, "neighbours": {"K1": "4 O at 2.61 Å [KO₄, all to one side, with angles of 69, 87 and 126°]", "K2": "6 O (2 at 2.69, 2 at 2.77 and 2 at 2.88 Å)", "Cu1": "4 O at 1.84 Å [CuO₄ square, angles 85 to 95°]", "Cu2": "4 O at 1.94 Å [CuO₄ square, angles 80 to 100°]", "O": "2 Cu at 1.84 and 1.94 Å (94° apart) and 4 K at 2.61 to 2.88 Å"}, "shortest_distances_of_other_pairs_Å": {"Cu–Cu": 2.77, "K–K": 3.11, "K–Cu": 3.21}, "lowest_mixture_of_other_formulas": [{"formula": "K4Cu3O6", "space_group": "C2/m", "share_of_atoms": 0.867, "formation_energy_eV_per_atom": -1.205, "structure_is_by_analogy": true}, {"formula": "K3CuO2", "space_group": "P4_12_12", "share_of_atoms": 0.133, "formation_energy_eV_per_atom": -1.193, "structure_is_from": "the Materials Project"}], "energy_above_that_mixture_meV_per_atom": -14}, "structure": {"cell": {"a": 6.084, "b": 8.984, "c": 10.823}, "sites": [["K", "4c", 0, 0.304, 0.25], ["K", "8f", 0, 0.3474, 0.5678], ["Cu", "4a", 0, 0, 0], ["Cu", "4c", 0, 0.9361, 0.25], ["O", "16h", 0.2047, 0.0641, 0.6128]], "relaxed_in": "r²SCAN", "before_relaxation": {"source": "a calculated one from the Materials Project", "space_group": "Cmcm", "cell": {"a": 6.097, "b": 8.952, "c": 10.86}, "sites": [["K", "4c", 0, 0.3037, 0.25], ["K", "8f", 0, 0.347, 0.5673], ["Cu", "4a", 0, 0, 0], ["Cu", "4c", 0, 0.937, 0.25], ["O", "16h", 0.2047, 0.0634, 0.6134]]}}, "notes_on_the_results": {"notes": ["Through its 4 O, each Cu shares edges with 2 Cu. That count leaves out K.", "Learned potentials relaxed some other structures of this formula and put them higher, and DFT didn't calculate them. The nearest are in space groups C2 and C2/m, and are estimated to lie about 115 and 115 meV per atom higher.", "The relaxed crystal is itself among the listed phases, one from the Materials Project, and the Materials Project or the COD lists a sample in its space group.", "Without a U, the gap in r²SCAN of a compound with moments on an open d shell can be several times too narrow."]}, "run_times": {"relaxation_and_ground_state": ["r²SCAN single point, 5 runs (18 atoms): from 12 s (64 k-points, light settings) to 38 s (48 k-points, spin-polarised) on 4 vCPUs (AMD EPYC), summing to 2.1 min.", "r²SCAN single point, 12 runs (spin-polarised): from 9 s (18 atoms, 108 k-points, light settings) to 39 s (36 atoms, 72 k-points) on 16 vCPUs (AMD EPYC), summing to 4.1 min.", "r²SCAN relaxation, 2 runs (spin-polarised): 33 s (36 atoms, 45 k-points, 4 steps) and 40 s (18 atoms, 144 k-points, 12 steps) on 16 vCPUs (AMD EPYC).", "r²SCAN single point with band energies, 2 runs (36 atoms, 72 k-points, spin-polarised): 45 s (bands at 38 k-points) and 84 s (bands at 92 k-points) on 16 vCPUs (AMD EPYC).", "Together these used 2.1 vCPU-hours."]}}